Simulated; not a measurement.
{"series": "Core levels after adsorption of the compounds MCl3 on hydroxylated α-Al₂O₃(0001), with 15.3 bridging OH per nm²", "what_changes": "the central atom M", "about": "These values are gathered from the members' own records, and the series may have further members that aren't given here. A pair of members is compared in the methods that have both. The methods disagree on it if two put it in opposite orders, each by more than any stated margin, and it's otherwise too close to tell if one is within that margin. Signs are counted likewise. A percentage is null where the mean size is within the margin. Agreement between methods doesn't show that they're right.", "quantities": [{"quantity": "shift of the named atom's line from the free molecule's, in eV", "methods_and_checks": ["Plane-wave PAW DFT in VASP 6.6.1, as the difference of total energies with and without a core hole, corrected on a surface for the hole's periodic images. Each functional takes the same structure, which r²SCAN+rVV10 in our DFT code relaxed, mostly from a learned potential's proposal. Each element's binding energies are tied to one measured line, so the functionals' agreement on their size shows little, and it's their changes between members that test them. The runs have a frozen core, and on our test molecules r²SCAN's 2p shifts of Al, Si, P and S were on average 6 to 7% larger than all-electron PySCF's, by up to 0.6 eV, and some metals' were off by as large a share or more. A small shift whose initial- and final-state parts nearly cancel can be off by a larger one. A member with unlike atoms of an element gives the sort that its note names. Unless the quantity names an element, that atom can be of another element from one member to the next, as the one that binds comes first. Outside metals each face has its own zero, its vacuum level, so a change of binding energy between faces includes that of their potentials, and spectra wouldn't show it as it stands. Members can differ in their site and coverage, and their own records have the known errors."], "members": [{"member": "BCl3", "note": "1s of B in BCl3, bonded to 3 Cl, and to O of the surface; counted from free BCl3's B bonded to 3 Cl; its sort is unchecked against measurements", "r²SCAN": -2.57, "HSE06": -2.67, "PBEsol": -2.54}, {"member": "AlCl3", "note": "2p3/2 of Al in AlCl3, bonded to 3 Cl, and to 3 O of the surface; counted from free AlCl3's Al bonded to 3 Cl; its sort is unchecked against measurements", "r²SCAN": -3.94, "HSE06": -4.02, "PBEsol": -4.01}, {"member": "InCl3", "note": "3d5/2 of In in InCl3, bonded to 3 Cl, and to 2 O of the surface; counted from free InCl3's In bonded to 3 Cl; its own record has a doubt; its sort is unchecked against measurements", "r²SCAN": -3.93, "HSE06": -3.96, "PBEsol": -3.96}], "agreement": {"margin": 0.1, "all methods": {"on_each_member's_sign": {"agree": 3, "disagree": 0}, "on_each_pair's_order": {"agree": 2, "disagree": 0, "too_close_to_tell": 1}}, "HSE06 against r²SCAN": {"on_each_member's_sign": {"agree": 3, "disagree": 0}, "on_each_pair's_order": {"agree": 2, "disagree": 0, "too_close_to_tell": 1}, "mean_difference": -0.07, "mean_absolute_difference_as_percent_of_the_mean_size": 2.0, "mean_absolute_difference_in_changes_between_members_as_percent_of_their_mean_size": 5.1}, "PBEsol against r²SCAN": {"on_each_member's_sign": {"agree": 3, "disagree": 0}, "on_each_pair's_order": {"agree": 2, "disagree": 0, "too_close_to_tell": 1}, "mean_difference": -0.0233, "mean_absolute_difference_as_percent_of_the_mean_size": 1.2, "mean_absolute_difference_in_changes_between_members_as_percent_of_their_mean_size": 7.3}}}, {"quantity": "Cl 2p3/2 binding energy from the clean face's vacuum level, in eV", "methods_and_checks": ["Plane-wave PAW DFT in VASP 6.6.1, as the difference of total energies with and without a core hole, corrected on a surface for the hole's periodic images. Each functional takes the same structure, which r²SCAN+rVV10 in our DFT code relaxed, mostly from a learned potential's proposal. Each element's binding energies are tied to one measured line, so the functionals' agreement on their size shows little, and it's their changes between members that test them. The runs have a frozen core, and on our test molecules r²SCAN's 2p shifts of Al, Si, P and S were on average 6 to 7% larger than all-electron PySCF's, by up to 0.6 eV, and some metals' were off by as large a share or more. A small shift whose initial- and final-state parts nearly cancel can be off by a larger one. A member with unlike atoms of an element gives the sort that its note names. Unless the quantity names an element, that atom can be of another element from one member to the next, as the one that binds comes first. Outside metals each face has its own zero, its vacuum level, so a change of binding energy between faces includes that of their potentials, and spectra wouldn't show it as it stands. Members can differ in their site and coverage, and their own records have the known errors."], "members": [{"member": "BCl3", "note": "2p3/2 of Cl in BCl3, bonded to B; its sort is unchecked against measurements", "r²SCAN": 203.53, "HSE06": 203.5, "PBEsol": 203.59}, {"member": "AlCl3", "note": "2p3/2 of Cl in AlCl3, bonded to Al; its sort is unchecked against measurements", "r²SCAN": 201.94, "HSE06": 201.88, "PBEsol": 202.02}, {"member": "GaCl3", "note": "2p3/2 of Cl in GaCl3, bonded to Ga; its own record has a doubt; its sort is unchecked against measurements", "r²SCAN": 203.74, "HSE06": 203.71, "PBEsol": 203.76}, {"member": "InCl3", "note": "2p3/2 of Cl in InCl3, bonded to In; its own record has a doubt; its sort is unchecked against measurements", "r²SCAN": 202.45, "HSE06": 202.42, "PBEsol": 202.5}], "agreement": {"margin": 0.1, "all methods": {"on_each_member's_sign": {"agree": 4, "disagree": 0}, "on_each_pair's_order": {"agree": 6, "disagree": 0}}, "HSE06 against r²SCAN": {"on_each_member's_sign": {"agree": 4, "disagree": 0}, "on_each_pair's_order": {"agree": 6, "disagree": 0}, "mean_difference": -0.0375, "mean_absolute_difference_as_percent_of_the_mean_size": 0.0, "mean_absolute_difference_in_changes_between_members_as_percent_of_their_mean_size": 1.4}, "PBEsol against r²SCAN": {"on_each_member's_sign": {"agree": 4, "disagree": 0}, "on_each_pair's_order": {"agree": 6, "disagree": 0}, "mean_difference": 0.0525, "mean_absolute_difference_as_percent_of_the_mean_size": 0.0, "mean_absolute_difference_in_changes_between_members_as_percent_of_their_mean_size": 2.9}}}, {"quantity": "shift from the substrate's own line, of a surface atom that the species has changed, in eV", "methods_and_checks": ["Plane-wave PAW DFT in VASP 6.6.1, as the difference of total energies with and without a core hole, corrected on a surface for the hole's periodic images. Each functional takes the same structure, which r²SCAN+rVV10 in our DFT code relaxed, mostly from a learned potential's proposal. Each element's binding energies are tied to one measured line, so the functionals' agreement on their size shows little, and it's their changes between members that test them. The runs have a frozen core, and on our test molecules r²SCAN's 2p shifts of Al, Si, P and S were on average 6 to 7% larger than all-electron PySCF's, by up to 0.6 eV, and some metals' were off by as large a share or more. A small shift whose initial- and final-state parts nearly cancel can be off by a larger one. A member with unlike atoms of an element gives the sort that its note names. Unless the quantity names an element, that atom can be of another element from one member to the next, as the one that binds comes first. Outside metals each face has its own zero, its vacuum level, so a change of binding energy between faces includes that of their potentials, and spectra wouldn't show it as it stands. Members can differ in their site and coverage, and their own records have the known errors."], "members": [{"member": "BCl3", "note": "1s of surface O bonded to H and Al, and to B of the species; its sort is unchecked against measurements", "r²SCAN": 2.76, "HSE06": 2.78, "PBEsol": 2.61}, {"member": "AlCl3", "note": "1s of surface O bonded to H and 2 Al, and to Al of the species; its sort is unchecked against measurements", "r²SCAN": 1.99, "HSE06": 2.0, "PBEsol": 1.85}, {"member": "GaCl3", "note": "1s of surface O bonded to H and 2 Al, and to Ga of the species; its own record has a doubt; its sort is unchecked against measurements", "r²SCAN": 2.46, "HSE06": 2.48, "PBEsol": 2.31}, {"member": "InCl3", "note": "1s of surface O bonded to H and 2 Al, and to In of the species; its own record has a doubt; its sort is unchecked against measurements", "r²SCAN": 1.73, "HSE06": 1.74, "PBEsol": 1.58}], "agreement": {"margin": 0.1, "all methods": {"on_each_member's_sign": {"agree": 4, "disagree": 0}, "on_each_pair's_order": {"agree": 6, "disagree": 0}}, "HSE06 against r²SCAN": {"on_each_member's_sign": {"agree": 4, "disagree": 0}, "on_each_pair's_order": {"agree": 6, "disagree": 0}, "mean_difference": 0.015, "mean_absolute_difference_as_percent_of_the_mean_size": 0.7, "mean_absolute_difference_in_changes_between_members_as_percent_of_their_mean_size": 1.1}, "PBEsol against r²SCAN": {"on_each_member's_sign": {"agree": 4, "disagree": 0}, "on_each_pair's_order": {"agree": 6, "disagree": 0}, "mean_difference": -0.147, "mean_absolute_difference_as_percent_of_the_mean_size": 6.6, "mean_absolute_difference_in_changes_between_members_as_percent_of_their_mean_size": 0.8}}}]}